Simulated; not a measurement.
{"formula": "Na3Th2PuN6", "space_group": "C2/m", "property": "effective masses", "method": {"name": "r²SCAN without spin–orbit coupling or phonons, as the bare bands' conductivity masses, averaged over each edge's carriers at 300 K", "program": "The DFT code and BoltzTraP2 26.3.1", "known_error": "We have no test on magnets or on f bands, whose masses depend strongly on the functional."}, "notes": ["A carrier's mass is the harmonic mean over directions.", "The distance to the next band is the least at one k-point, among the states within 0.1 eV of the edge.", "A density-of-states mass is that of one band with both spins which would hold as many carriers.", "The moments are held in their order, which a real crystal may have lost at 300 K. Another order, even of nearly the same energy, can halve or double a heavy mass.", "Values are capped at 50 mₑ. A heavier mass is only rough, and the interpolation's noise can make it far too light.", "In reality an actinide's 5f bands are much changed by spin–orbit coupling and by correlation, which are left out, so the figures for any edge that is made of them are only a rough guide.", "Coordinates of k are in the reciprocal axes of the conventional cell.", "The remaining notes are on the crystal's structure and ground state.", "A partly filled 5f shell has several states in r²SCAN, and a calculation can end in one that is up to 0.1 eV per atom above the lowest, with another gap and another ranking of the magnetic orders.", "r²SCAN puts the filled 5f levels of plutonium too high and the empty ones too low, so the real gap may be much wider than r²SCAN's.", "With spin–orbit coupling a gap in r²SCAN is usually too narrow, so it needn't be nearer the real one than the gap without.", "r²SCAN can choose the wrong magnetic order, or give one to a crystal that really has none."], "caution": "The crystal's structure or ground state is in some doubt; see the notes after the results.", "structure": {"cell": {"a": 6.204, "b": 10.814, "c": 6.026, "beta": 109.28}, "sites": [["Na", "2a", 0, 0, 0], ["Na", "4g", 0, 0.3536, 0], ["Th", "4h", 0, 0.1672, 0.5], ["Pu", "2d", 0, 0.5, 0.5], ["N", "4i", 0.2582, 0, 0.6856], ["N", "8j", 0.2086, 0.3519, 0.6886]], "relaxed_in": "r²SCAN", "starting_structure": "a calculated one from the Alexandria database"}, "values": {"electron_mass_mₑ": 2.5, "electron_masses_by_direction_mₑ": {"at 4° from [101]": 1.9, "along b": 2.3, "at 6° from [10−1]": 4.6}, "electron_density_of_states_mass_mₑ": 1.8, "effective_density_of_conduction_states_at_300_K_per_cm3": 5.9e+19, "conduction_bottom_at": "zone-boundary point k = (0, 1, 0)", "distance_to_the_next_conduction_band_of_its_spin_eV": 0.18, "distance_to_the_conduction_bottom_of_the_other_spin_eV": 0.26, "hole_mass_mₑ": 1.2, "hole_masses_by_direction_mₑ": {"along b": 0.77, "along a": 0.89, "normal to the ab plane": "over 50"}, "hole_density_of_states_mass_mₑ": 1.6, "effective_density_of_valence_states_at_300_K_per_cm3": 4.9e+19, "valence_top_at": "Γ", "distance_to_the_next_valence_band_of_its_spin_eV": 0.54, "distance_to_the_valence_top_of_the_other_spin_eV": 0.13}, "ground_state": {"method": "r²SCAN", "program": "dft", "energy_above_hull_meV_per_atom": 59, "magnetic_order": "ferromagnetic", "kind_of_order_is_decided_in_this_method": false}, "notes_on_the_results": {"notes": ["Holes, whose edge lies at Γ: 0.77 mₑ along b, 0.89 along a and 76 normal to the ab plane, with a harmonic mean of 1.23. Their density-of-states mass, that of one band with both spins which would hold as many carriers as all their valleys do, is 1.56 mₑ. At the edge's own wavevector, the next band of its spin lies 0.65 eV lower. Among the states within 0.1 eV of the edge, that vertical distance falls to about 0.54 eV. The other spin's edge lies about 0.13 eV lower.", "The remaining notes are on the crystal's structure and ground state.", "The ground state's moments on plutonium are the spins alone, without the orbital moments that spin–orbit coupling brings. The real moments on plutonium, and their order, may be quite different, or they may vanish.", "The magnetic order is undecided, since the lowest states are too close to rank with confidence.", "The gap depends on the order: in r²SCAN and on the same k-points, another state, with opposed spins and no net moment, has a gap that is 0.16 eV wider."]}, "run_times": {"this_property": ["r²SCAN single point with band energies, 5 runs (12 atoms, 216 k-points, spin-polarised): from 36 s (bands at 94 k-points) to 75 s (bands at 257 k-points) on 16 vCPUs (Intel Xeon), summing to 5.1 min.", "BoltzTraP2, band interpolation and Boltzmann transport (12 atoms, 10 bands, 608 irreducible k-points): 12 s on 4 vCPUs (AMD EPYC).", "Together these used 82 vCPU-minutes."]}}